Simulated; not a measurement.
{"material": "Mo(110) on ZrO₂(110) (polar orthorhombic hafnia structure)", "family": "metal films on oxides and halides", "design": {"metal": "Mo(110)", "substrate": "o-ZrO2(110)"}, "interface": "Mo(110) on ZrO₂(110) (polar orthorhombic hafnia structure)", "metal_structure": "bcc", "model": "A clean film on a clean face, at 0 K. It is strained to a common cell with at least six of its atoms to a layer, and never to a smaller one or a multiple of that, even where the two lattices match, so it usually meets the face at many different sites. The work of adhesion is the work to part them, or twice the metal's surface energy if that is less. The contact angle follows from it by the Young–Dupré equation.", "method": "r²SCAN+rVV10 with PAW at 450 eV, in the DFT code. The learned potential PET-MAD searched for the face's reconstruction and the film's placing, and DFT relaxed the lowest that it found, with the ceramic's lower half held and the film's outer layers rigid. There is no dipole correction. Each material's crystal and surface energy, and an insulator's band edges, were calculated once beforehand, and aren't among this design's timed runs.", "check_against_measurements": {"summary": "The work of adhesion was compared with published wetting, mostly read at second hand (Harding 1970, Ogino 1973, Li 1992, Gladkikh 2015, and others). Nearly all is of liquid drops, whose works were divided by 0.78, the median ratio of the liquids' measured tensions to the calculated surface energies. On 46 pairs, changes were 0.73 J/m² off, against 0.84 for predicting none, but changes of substrate alone were no better than predicting none, and Fe, Co and Ni on silica came out about 1 J/m² too low. So the least change is supported only for a change of metal. A single contact angle, fitted to all pairs, does better, at 0.60. Pairs that reacted in the laboratory were left out, though some are allowed here, such as Ti on MgO. The angle was not scored, and the height and the barrier are unchecked. Three pairs that were found later, on Y₂O₃ and BaTiO₃, were missed by 0.4 to 0.6 J/m², and leave those figures nearly as they are. Only 16 of the listed crystals were compared, so the rest are unchecked, as are films of Sb, Bi and compounds.", "properties": {"work of adhesion": {"bar": "missed, with an error in a change of 0.73 J/m² where at most 0.45 was allowed, and 73% of signs right where 80% were needed", "least_change_taken_as_resolved": "0.8 J/m²"}}, "failed": {"a work of adhesion's change between two substrates": "an error in a change of 0.68 J/m², against a bar of 0.45 and 0.60 for predicting no change"}}, "caution": "Some of these results are doubtful; see the notes after them.", "work_of_adhesion_J_per_m2": 1.94, "work_to_part_J_per_m2": 1.94, "work_to_part_before_sides_relax_J_per_m2": 2.96, "work_to_part_by_PET_MAD_J_per_m2": 1.54, "given_back_as_sides_relax_J_per_m2": {"film": 0.33, "ceramic": 0.69}, "contact_angle_degrees": 115, "metal_surface_energy_J_per_m2": 3.37, "ceramic_surface_energy_mean_of_both_faces_J_per_m2": 1.87, "first_layer_above_highest_ceramic_atom_angstrom": 1.66, "first_layer_to_nearest_ceramic_atom": {"Mo–O": {"least_angstrom": 2.01, "mean_angstrom": 2.52, "film_atoms": 11, "film_atoms_near_the_least": 6, "near_means_within_angstrom": 0.35}, "Mo–Zr": {"least_angstrom": 2.77, "mean_angstrom": 3.11, "film_atoms": 11, "film_atoms_near_the_least": 6, "near_means_within_angstrom": 0.35}}, "in_the_top_angstrom_of_a_cell_of_the_bare_face": "4 O and 2 Zr", "area_angstrom2": 74.3, "film_principal_strains": [-0.0088, -0.0247], "angle_as_laid_between_film_shortest_in_plane_bond_and_face_shortest_repeat_degrees": 29.9, "k_mesh": [5, 2, 1], "electron_barrier_with_HSE06_edges_eV": 1.58, "ceramic_HSE06_gap_on_its_mesh_eV": 5.52, "barrier_range_over_the_middle_atoms_eV": 0.74, "barrier_definition": "The bulk's HSE06 conduction edge, lined up on the electrostatic potential at the slab's middle atoms, less the slab's r²SCAN+rVV10 Fermi level. The range is the span of those atoms' line-ups. That span is between single sites of a thin, relaxed slab, and isn't the mean's error. In 173 test designs the innermost atoms alone moved the mean by at most about 0.25 eV.", "bulk_HSE06_and_r2SCAN_edges_seconds_on_16_CPUs": 137, "crystals": ["ZrO₂ is indexed in Pca21, with a = 5.271 Å, b = 5.061 Å, c = 5.084 Å, as DFT relaxed it. It started from the Materials Project's entry mp-556605, which PET-MAD relaxed first."], "structure_relaxed_by_PET_MAD": {"cell_angstrom": [[0.0, 5.084, 0.0], [-14.615, 0.0, 0.0], [0.0, 0.0, 29.375]], "elements": ["O", "O", "O", "O", "O", "O", "Zr", "Zr", "Zr", "Zr", "O", "O", "O", "O", "Zr", "Zr", "Zr", "Zr", "O", "O", "O", "O", "O", "O", "O", "O", "O", "O", "O", "O", "Zr", "Zr", "Zr", "Zr", "O", "O", "O", "O", "Zr", "Zr", "Zr", "Zr", "O", "O", "O", "O", "O", "O", "O", "O", "O", "O", "O", "O", "Zr", "Zr", "Zr", "Zr", "O", "O", "O", "O", "Zr", "Zr", "Zr", "Zr", "O", "O", "O", "O", "O", "O", "Mo", "Mo", "Mo", "Mo", "Mo", "Mo", "Mo", "Mo", "Mo", "Mo", "Mo", "Mo", "Mo", "Mo", "Mo", "Mo", "Mo", "Mo", "Mo", "Mo", "Mo", "Mo", "Mo", "Mo", "Mo", "Mo", "Mo", "Mo", "Mo", "Mo", "Mo", "Mo", "Mo", "Mo", "Mo", "Mo", "Mo", "Mo", "Mo", "Mo", "Mo", "Mo", "Mo", "Mo"], "positions_angstrom": [[-2.486, 1.207, 5.5], [-9.794, 1.207, 5.5], [-6.895, 3.432, 5.522], [-14.202, 3.432, 5.522], [-2.376, 3.839, 5.686], [-9.684, 3.839, 5.686], [-4.077, 0.016, 5.941], [-11.385, 0.016, 5.941], [-0.707, 5.009, 5.969], [-8.015, 5.009, 5.969], [-5.995, 0.846, 6.035], [-13.302, 0.846, 6.035], [-4.48, 3.279, 6.818], [-11.787, 3.279, 6.818], [-2.503, 2.534, 7.251], [-9.81, 2.534, 7.251], [-6.332, 2.565, 7.267], [-13.64, 2.565, 7.267], [-0.806, 1.271, 7.598], [-8.114, 1.271, 7.598], [-3.681, 0.742, 7.717], [-10.989, 0.742, 7.717], [-0.748, 3.832, 7.718], [-8.056, 3.832, 7.718], [-5.965, 1.264, 9.092], [-13.272, 1.264, 9.092], [-3.103, 3.255, 9.13], [-10.411, 3.255, 9.13], [-5.863, 3.813, 9.201], [-13.171, 3.813, 9.201], [-0.378, 0.022, 9.422], [-7.686, 0.022, 9.422], [-4.197, 5.067, 9.591], [-11.505, 5.067, 9.591], [-2.206, 0.711, 10.001], [-9.514, 0.711, 10.001], [-0.696, 3.248, 10.462], [-7.986, 3.285, 10.53], [-6.015, 2.555, 10.898], [-13.352, 2.531, 10.884], [-2.506, 2.552, 11.029], [-9.821, 2.52, 11.044], [-4.36, 1.263, 11.289], [-11.683, 1.24, 11.266], [-7.11, 0.743, 11.347], [-14.427, 0.728, 11.347], [-4.27, 3.804, 11.405], [-11.539, 3.771, 11.341], [-2.161, 1.294, 12.774], [-9.527, 1.179, 12.728], [-6.612, 3.229, 12.863], [-13.934, 3.294, 12.766], [-2.081, 3.847, 12.835], [-9.323, 3.726, 12.913], [-3.825, 0.01, 13.114], [-11.217, -0.089, 13.024], [-0.364, 5.099, 13.199], [-7.694, 5.013, 13.067], [-5.676, 0.622, 13.702], [-12.988, 0.645, 13.706], [-4.18, 3.329, 14.398], [-11.5, 3.078, 13.989], [-2.168, 2.56, 14.551], [-9.648, 2.361, 14.577], [-6.021, 2.385, 14.663], [-13.374, 2.527, 14.614], [-0.469, 1.329, 14.867], [-7.889, 1.114, 14.761], [-3.18, 0.782, 15.05], [-10.534, 0.443, 14.96], [-0.503, 3.848, 15.058], [-7.9, 3.567, 15.508], [-17.417, 6.174, 17.06], [-15.978, 3.936, 17.118], [-14.749, 6.678, 17.137], [-20.032, 5.815, 17.248], [-18.665, 3.453, 17.152], [-22.466, 5.472, 16.758], [-21.303, 3.106, 17.298], [-25.318, 5.146, 16.886], [-23.928, 7.968, 17.285], [-27.863, 4.51, 17.181], [-26.566, 7.419, 17.289], [-16.64, 7.708, 19.356], [-15.334, 5.406, 19.328], [-14.011, 3.1, 19.368], [-19.269, 7.253, 19.373], [-17.963, 4.924, 19.347], [-21.959, 6.805, 19.391], [-20.644, 4.504, 19.396], [-24.574, 6.343, 19.325], [-23.315, 4.085, 19.401], [-27.26, 5.88, 19.344], [-25.948, 3.6, 19.413], [-17.308, 6.344, 21.652], [-15.979, 4.033, 21.652], [-14.65, 6.806, 21.652], [-19.965, 5.882, 21.652], [-18.636, 3.571, 21.652], [-22.622, 5.42, 21.652], [-21.294, 3.109, 21.652], [-25.28, 4.958, 21.652], [-23.951, 7.731, 21.652], [-27.937, 4.495, 21.652], [-26.608, 7.268, 21.652], [-16.643, 7.731, 23.875], [-15.314, 5.42, 23.875], [-13.986, 3.109, 23.875], [-19.3, 7.268, 23.875], [-17.972, 4.957, 23.875], [-21.958, 6.806, 23.875], [-20.629, 4.495, 23.875], [-24.615, 6.344, 23.875], [-23.286, 4.033, 23.875], [-27.272, 5.882, 23.875], [-25.944, 3.571, 23.875]]}, "structure_relaxed_by_DFT": {"cell_angstrom": [[0.0, 5.084, 0.0], [-14.615, 0.0, 0.0], [0.0, 0.0, 29.375]], "elements": ["O", "O", "O", "O", "O", "O", "Zr", "Zr", "Zr", "Zr", "O", "O", "O", "O", "Zr", "Zr", "Zr", "Zr", "O", "O", "O", "O", "O", "O", "O", "O", "O", "O", "O", "O", "Zr", "Zr", "Zr", "Zr", "O", "O", "O", "O", "Zr", "Zr", "Zr", "Zr", "O", "O", "O", "O", "O", "O", "O", "O", "O", "O", "O", "O", "Zr", "Zr", "Zr", "Zr", "O", "O", "O", "O", "Zr", "Zr", "Zr", "Zr", "O", "O", "O", "O", "O", "O", "Mo", "Mo", "Mo", "Mo", "Mo", "Mo", "Mo", "Mo", "Mo", "Mo", "Mo", "Mo", "Mo", "Mo", "Mo", "Mo", "Mo", "Mo", "Mo", "Mo", "Mo", "Mo", "Mo", "Mo", "Mo", "Mo", "Mo", "Mo", "Mo", "Mo", "Mo", "Mo", "Mo", "Mo", "Mo", "Mo", "Mo", "Mo", "Mo", "Mo", "Mo", "Mo", "Mo", "Mo"], "positions_angstrom": [[-2.486, 1.207, 5.5], [-9.794, 1.207, 5.5], [-6.895, 3.432, 5.522], [-14.202, 3.432, 5.522], [-2.376, 3.839, 5.686], [-9.684, 3.839, 5.686], [-4.077, 0.016, 5.941], [-11.385, 0.016, 5.941], [-0.707, 5.009, 5.969], [-8.015, 5.009, 5.969], [-5.995, 0.846, 6.035], [-13.302, 0.846, 6.035], [-4.48, 3.279, 6.818], [-11.787, 3.279, 6.818], [-2.503, 2.534, 7.251], [-9.81, 2.534, 7.251], [-6.332, 2.565, 7.267], [-13.64, 2.565, 7.267], [-0.806, 1.271, 7.598], [-8.114, 1.271, 7.598], [-3.681, 0.742, 7.717], [-10.989, 0.742, 7.717], [-0.748, 3.832, 7.718], [-8.056, 3.832, 7.718], [-5.965, 1.264, 9.092], [-13.272, 1.264, 9.092], [-3.103, 3.255, 9.13], [-10.411, 3.255, 9.13], [-5.863, 3.813, 9.201], [-13.171, 3.813, 9.201], [-0.378, 0.022, 9.422], [-7.686, 0.022, 9.422], [-4.197, 5.067, 9.591], [-11.505, 5.067, 9.591], [-2.206, 0.711, 10.001], [-9.514, 0.711, 10.001], [-0.696, 3.236, 10.431], [-7.991, 3.272, 10.498], [-6.02, 2.555, 10.913], [-13.352, 2.531, 10.895], [-2.508, 2.56, 11.042], [-9.819, 2.519, 11.067], [-4.36, 1.272, 11.273], [-11.684, 1.245, 11.257], [-7.099, 0.727, 11.338], [-14.418, 0.72, 11.334], [-4.265, 3.811, 11.389], [-11.528, 3.777, 11.331], [-2.15, 1.305, 12.749], [-9.514, 1.168, 12.707], [-6.612, 3.217, 12.84], [-13.924, 3.301, 12.746], [-2.058, 3.854, 12.806], [-9.304, 3.719, 12.908], [-3.828, 0.009, 13.117], [-11.205, -0.102, 13.041], [-0.365, 5.108, 13.208], [-7.683, 5.008, 13.084], [-5.665, 0.606, 13.72], [-12.98, 0.622, 13.714], [-4.165, 3.311, 14.323], [-11.482, 3.046, 13.962], [-2.166, 2.572, 14.52], [-9.622, 2.342, 14.579], [-6.021, 2.396, 14.674], [-13.357, 2.524, 14.597], [-0.46, 1.352, 14.839], [-7.889, 1.119, 14.752], [-3.13, 0.77, 15.003], [-10.521, 0.43, 14.943], [-0.509, 3.863, 15.025], [-7.877, 3.58, 15.468], [-17.418, 6.181, 17.043], [-15.962, 3.969, 17.121], [-14.738, 6.709, 17.141], [-20.032, 5.816, 17.247], [-18.643, 3.447, 17.155], [-22.47, 5.508, 16.794], [-21.284, 3.148, 17.271], [-25.313, 5.128, 16.904], [-23.93, 7.974, 17.28], [-27.886, 4.502, 17.198], [-26.589, 7.399, 17.225], [-16.645, 7.701, 19.369], [-15.344, 5.418, 19.342], [-14.007, 3.116, 19.359], [-19.277, 7.249, 19.369], [-17.964, 4.907, 19.351], [-21.977, 6.82, 19.376], [-20.654, 4.51, 19.396], [-24.585, 6.357, 19.309], [-23.298, 4.095, 19.389], [-27.267, 5.884, 19.351], [-25.946, 3.59, 19.386], [-17.314, 6.341, 21.619], [-15.985, 4.03, 21.619], [-14.656, 6.804, 21.619], [-19.971, 5.879, 21.619], [-18.642, 3.568, 21.619], [-22.628, 5.417, 21.619], [-21.3, 3.106, 21.619], [-25.286, 4.955, 21.619], [-23.957, 7.728, 21.619], [-27.943, 4.492, 21.619], [-26.614, 7.266, 21.619], [-16.649, 7.728, 23.842], [-15.321, 5.417, 23.842], [-13.992, 3.106, 23.842], [-19.307, 7.266, 23.842], [-17.978, 4.955, 23.842], [-21.964, 6.804, 23.842], [-20.635, 4.492, 23.842], [-24.621, 6.341, 23.842], [-23.293, 4.03, 23.842], [-27.279, 5.879, 23.842], [-25.95, 3.568, 23.842]]}, "notes_on_the_results": {"warnings": ["The ceramic's top, from which the height is taken, is at its highest O, and 0.51 Å above the bare face's. Of the atoms in its outer 1 Å, 1 of 8 O has risen by 0.51 Å, 1 of 4 Zr has risen by 0.16 Å and 2 of 8 O have sunk by 0.10 to 0.46 Å. The rest have kept their heights within 0.1 Å."]}, "run_times": ["search of a film's placings with PET-MAD (116 atoms): 91 s on 16 vCPUs (AMD EPYC).", "r²SCAN+rVV10 relaxation of a slab, 5 runs (44 to 116 atoms): 34 to 579 s each on 16 vCPUs (AMD EPYC).", "r²SCAN+rVV10 levels of a slab (116 atoms): 59 s on 16 vCPUs (AMD EPYC)."]}